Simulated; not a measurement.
{"formula": "La6Mg2CO", "space_group": "Fm-3m", "property": "optical response and colour of a metal", "method": {"name": "r²SCAN", "program": "dft", "known_error": "In our tests on 21 metals, its reflectance near 633 nm missed the measured one by 4 percentage points in the median, but by 19 to 28 in copper, TiN and AuAl₂, and in an earlier test by 38 in VN."}, "notes": ["The spectrum is that of independent particles, without local fields or spin–orbit coupling. The free electrons' damping isn't calculated, but taken as 0.1 eV. The transitions between bands are smeared by 0.1 eV, and their lifetimes, which would smooth peaks and dips, are left out.", "A reflectance is a flat surface's at normal incidence, and the colour is that of its mirror reflection in daylight. They and ε are means over polarisations. The film is free-standing and has that mean ε, and the sunlight is AM1.5G. The sphere is far smaller than the wavelength, and a value for a range is a mean over photon energy.", "r²SCAN misplaces the f levels of La, so the transitions from or to them are unreliable.", "The lowest plasmon is taken as the first energy at which ε₁ rises through zero with an ε₂ under 2, or under 5 if that zero is sharp. The strongest peak of energy loss can lie far higher."], "structure": {"cell": {"a": 10.433}, "sites": [["La", "24e", 0.2483, 0, 0], ["Mg", "8c", 0.25, 0.25, 0.25], ["C", "4a", 0, 0, 0], ["O", "4b", 0.5, 0.5, 0.5]], "relaxed_in": "r²SCAN", "starting_structure": "a guess, made by putting other elements into another crystal's structure, and relaxing or resizing it with learned potentials"}, "values": {"unscreened_plasma_energy_of_free_electrons_eV": 3.78, "lowest_plasmon_eV": 5.3, "interband_onset_eV": null, "reflectance_percent": {"450 nm": 49, "550 nm": 57, "633 nm": 59, "650 nm": 59}, "permittivity_at_633_nm": {"ε1": -5.7, "ε2": 18}, "interband_ε2": {"0.5 eV": 40, "0.75 eV": 16, "1 eV": 10, "1.25 eV": 18, "1.5 eV": 22, "2 eV": 17, "3 eV": 6.9, "5 eV": 3.2}, "plasmonic_quality_−ε1/ε2_at_633_nm": 0.32, "colour_CIELAB": {"L*": 80, "a*": -2, "b*": 7, "C*": 7}, "sunlight_absorbed_by_an_opaque_piece_percent": 44, "daylight_through_a_10_nm_film_percent": 31, "absorption_of_a_small_sphere_in_water_um2_per_um3": {"400 to 700 nm": 26, "700 to 1350 nm": 7.0}, "mean_interband_ε2_from_800_to_2500_nm": 19}, "ground_state": {"method": "r²SCAN", "program": "dft", "energy_above_hull_meV_per_atom": 0, "magnetic_order": "none"}, "notes_on_the_results": {"notes": ["The mean ε₁ first rises through zero at 1.05 eV, but with an ε₂ of 12 that is too damped to count as a plasmon. The lowest zero that is sharp, or has little loss, is the plasmon at 5.30 eV.", "Up to 8 eV, the mean ε₂ of the transitions between bands has local peaks of 22 at 1.6 eV and 5.7 at 6.4 eV. It is already over 1 at 0.3 eV, the lowest energy that is looked at, so no onset is given. A clear window, in which it stays under 1 just above the plasmon, is looked for only where the plasmon lies under 5 eV.", "Between 0.5 and 5 eV, a small sphere of it in water absorbs with its most prominent peak at 4.96 eV, where its cross-section for each volume is 123 μm² per μm³ and ε is −1.8 + 3.5i. The sphere's plasmon needs ε₁ near −3.5 and a small ε₂."]}, "run_times": {"this_property": ["r²SCAN single point with independent-particle optics (10 atoms, 6×6×6 k-mesh, 199 bands, k·p interpolation between the k-points): 76 s on 4 vCPUs (AMD EPYC)."]}}